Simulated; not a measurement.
{"formula": "Ca2As", "space_group": "I4/mmm", "property": "Seebeck coefficient against doping and temperature", "of": {"carriers": "holes"}, "method": {"name": "Boltzmann equation at a constant relaxation time, on HSE06's bands with spin–orbit coupling, as our own script fitted them to its levels and r²SCAN's", "program": "The DFT code and BoltzTraP2 26.3.1", "known_error": "In our tests on five undoped semimetals at 300 K, it had the wrong sign in two, and missed the measured coefficients by 8 to 79 μV/K, while it gave another, Fe₂VAl, a false gap of about 1 eV. In later tests with the DFT code on ScAs and WSi₂, whose bands overlap by over 1 eV, it had the right signs, and missed their small coefficients by up to 7 μV/K. In our tests on 16 doped crystals with gaps under 1 eV in r²SCAN, it missed 66 measured coefficients by 20 μV/K in the median, and nine in ten by under 70."}, "notes": ["BoltzTraP2 interpolated the bands from 120 k-points that symmetry leaves distinct, and misses further points near the edges by about 1 meV.", "The undoped values hang on the gap, and the coefficient above all on the assumption that electrons and holes have the same relaxation time. At 300 K they hold only for a perfect crystal, since a real one's defects can outnumber so few carriers.", "Each mass is that of one parabolic band with as many holes and the same conductivity or Seebeck coefficient. Those are of the holes alone, and count the undoped crystal's own among them.", "The values without an axis are for grains of all orientations side by side.", "While one sign of carrier conducts, the coefficient depends on how the relaxation time changes with energy, and not on its length. The second set of values has scattering in proportion to the density of states, which in doped crystals missed measurements by more, nearly always falling short, and sometimes had the wrong sign.", "The highest power factor is sought among the dopings of 10¹⁷ to 10²¹ per cm³ that give the coefficient the carriers' own sign, and leave the Fermi level within 0.5 eV of the gap.", "Doping only moves the Fermi level in the static crystal's bands, which is crude at 10²¹ per cm³. Phonon drag and polarons are left out, and whether the crystal can be so doped or so heated isn't calculated."], "caution": "Some of these results are doubtful; see the notes after them.", "structure": {"cell": {"a": 4.529, "c": 15.754}, "sites": [["Ca", "4c", 0, 0.5, 0], ["Ca", "4e", 0, 0, 0.179], ["As", "4e", 0, 0, 0.3656]], "relaxed_in": "r²SCAN+rVV10", "starting_structure": "a calculated one from the Materials Project"}, "values": {"net_doping_per_cm3": [1e+18, 1e+19, 1e+20, 1e+21], "seebeck_coefficient_microvolt_per_K": {"300 K": [661, 478, 281, 86], "600 K": [-154, 100, 318, 129], "900 K": [-139, -110, 164, 153]}, "seebeck_coefficient_with_scattering_by_density_of_states_microvolt_per_K": {"300 K": [579, 469, 278, 102], "600 K": [-358, -260, 284, 136], "900 K": [-264, -261, -95, 147]}, "seebeck_coefficient_by_axis_microvolt_per_K": {"a": {"300 K": [659, 479, 283, 92], "600 K": [-189, 60, 322, 136], "900 K": [-158, -131, 148, 160]}, "c": {"300 K": [668, 473, 273, 61], "600 K": [290, 394, 300, 90], "900 K": [176, 203, 275, 107]}}, "conductivity_over_relaxation_time_1e18_per_ohm_m_s": {"300 K": [0.014, 0.14, 1.4, 12], "600 K": [0.28, 0.26, 1.2, 11], "900 K": [1.5, 1.4, 1.6, 10]}, "conductivity_over_relaxation_time_by_axis_1e18_per_ohm_m_s": {"a": {"300 K": [0.017, 0.16, 1.6, 14], "600 K": [0.39, 0.35, 1.5, 14], "900 K": [2.1, 2.0, 2.0, 13]}, "c": {"300 K": [0.0088, 0.087, 0.86, 6.8], "600 K": [0.062, 0.095, 0.66, 5.2], "900 K": [0.26, 0.28, 0.59, 4.1]}}, "undoped_seebeck_coefficient_microvolt_per_K": {"300 K": -296, "600 K": -178, "900 K": -142}, "undoped_seebeck_coefficient_with_scattering_by_density_of_states_microvolt_per_K": {"300 K": -646, "600 K": -361, "900 K": -264}, "undoped_seebeck_coefficient_by_axis_microvolt_per_K": {"a": {"300 K": -361, "600 K": -210, "900 K": -161}, "c": {"300 K": 336, "600 K": 268, "900 K": 172}}, "undoped_conductivity_over_relaxation_time_1e18_per_ohm_m_s": {"300 K": 0.0029, "600 K": 0.29, "900 K": 1.5}, "undoped_conductivity_over_relaxation_time_by_axis_1e18_per_ohm_m_s": {"a": {"300 K": 0.004, "600 K": 0.41, "900 K": 2.2}, "c": {"300 K": 0.00081, "600 K": 0.06, "900 K": 0.26}}, "undoped_carriers_of_each_sign_per_cm3": {"300 K": 5.9e+16, "600 K": 6.3e+18, "900 K": 3.5e+19}, "fermi_level_below_the_valence_band_top_eV": {"300 K": [-0.15, -0.09, -0.03, 0.07], "600 K": [-0.24, -0.21, -0.1, 0.05], "900 K": [-0.27, -0.25, -0.17, 0.03]}, "conductivity_mass_in_electron_masses": {"300 K": [2.0, 2.0, 2.1, 2.4], "600 K": [2.4, 2.4, 2.4, 2.6], "900 K": [2.6, 2.6, 2.6, 2.8]}, "seebeck_mass_in_electron_masses": {"300 K": [4.1, 4.1, 4.0, 3.0], "600 K": [3.0, 3.0, 3.0, 2.5], "900 K": [2.5, 2.5, 2.5, 2.1]}, "highest_power_factor_over_relaxation_time_1e10_W_per_m_K2_s": {"300 K": 14, "600 K": 21, "900 K": 24}, "doping_at_that_power_factor_per_cm3": {"300 K": 3e+20, "600 K": 5e+20, "900 K": 8e+20}, "seebeck_coefficient_at_that_power_factor_microvolt_per_K": {"300 K": 179, "600 K": 183, "900 K": 172}, "gap_of_these_bands_eV": 0.39}, "ground_state": {"method": "r²SCAN+rVV10", "program": "dft", "energy_above_hull_meV_per_atom": 47, "magnetic_order": "none"}, "notes_on_the_results": {"notes": ["The bands are r²SCAN's, corrected by a fit to HSE06's own levels at 55 k-points. Near the edges the fit misses a point that is left out of it by about 2 meV, on average.", "The bands have a gap of 0.39 eV, against an overlap of 0.02 eV in r²SCAN with spin–orbit coupling.", "Within 0.3 eV of their top, the valence bands have maxima at a point near k = (0.38, 0.38, 1) (4 valleys). Here k is in the reciprocal axes of the conventional cell. Valleys with a barrier of under 15 meV between them count as one.", "If the real crystal has a gap, even HSE06 may leave it too narrow or closed, since the structure was relaxed without one, which can move the bonds that set it.", "The undoped crystal's own electrons and holes change the coefficient by 10 μV/K or more up to 10¹⁸ per cm³ at 300 K, up to 10²⁰ at 600 K and up to 10²⁰ at 900 K, and the second set's often at heavier doping and lower temperature too. Those values, of which some even have their sign reversed, hang on the gap, and on giving electrons and holes the same relaxation time."]}, "run_times": {"this_property": ["r²SCAN single point, 3 runs (6 atoms): from 7 s (75 k-points) to 12 s (512 k-points) on 4 vCPUs (AMD EPYC), summing to 28 s.", "r²SCAN single point with band energies, 2 runs (6 atoms, 288 k-points): 13 s (bands at 31 k-points) and 17 s (bands at 128 k-points) on 4 vCPUs (AMD EPYC).", "r²SCAN single point with band energies (6 atoms, 288 k-points, bands at 545 k-points): 11 s on 16 vCPUs (AMD EPYC).", "r²SCAN+SOC single point with band energies, 6 runs (6 atoms, 400 k-points): from 9 s (bands at 1 k-point) to 16 s (bands at 42 k-points) on 16 vCPUs (AMD EPYC), summing to 78 s.", "Gaussian-process model of a hybrid's correction to the bands, 3 runs: 1 s each on 4 vCPUs (Intel Xeon), summing to 3 s.", "HSE06+SOC single point with band energies, 2 runs (6 atoms, 32 k-points, light settings): 90 s (bands at 20 k-points) and 1.9 min (bands at 27 k-points) on 16 vCPUs (AMD EPYC).", "BoltzTraP2, band interpolation and Boltzmann transport (6 atoms, 4 bands, 120 irreducible k-points): 3 s on 4 vCPUs (Intel Xeon).", "BoltzTraP2, band interpolation and search for valleys (6 atoms, 4 bands, 120 irreducible k-points): 2 s on 4 vCPUs (Intel Xeon).", "Together these used 83 vCPU-minutes."]}}